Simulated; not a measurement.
{"formula": "BaMn2Sb2", "space_group": "I4/mmm", "property": "the elastic constants, and the bulk, shear and Young's moduli, in a hybrid", "method": {"name": "small strains in a hybrid, starting from the crystal as relaxed in r²SCANh", "program": "dft", "run_in": "r²SCANh", "as_run": ["The DFT code strained the relaxed crystal in r²SCANh. Its stresses aren't corrected for its coarse k-mesh, since we make no such correction for a magnetic insulator."], "in_general": "The crystal is strained slightly along each independent direction, in the hybrid that relaxed it and its own magnetic order. Each cell's atoms are relaxed on a coarse k-mesh, and r²SCAN's change of stress on a fine one corrects for that, except in a magnetic or correlated insulator, or where a strain nearly closes r²SCAN's gap. The moduli are Hill's means at 0 K. The DFT code relaxes the crystal and each strained cell's atoms, and gives the stresses. Our own scripts combine them and fit the constants."}, "notes": ["The DFT code strained the relaxed crystal in r²SCANh. Its stresses aren't corrected for its coarse k-mesh, since we make no such correction for a magnetic insulator."], "structure": {"cell": {"a": 4.452, "c": 14.504}, "sites": [["Ba", "2a", 0, 0, 0], ["Mn", "4d", 0, 0.5, 0.25], ["Sb", "4e", 0, 0, 0.3644]], "relaxed_in": "r²SCANh", "starting_structure": "a calculated one from the Materials Project"}, "values": {"bulk_modulus_in_GPa": 40, "shear_modulus_in_GPa": 21, "Young's_modulus_in_GPa": 53}, "notes_on_the_results": {"notes": ["Elastic constants in GPa (atoms relaxed under strains of about 1%, x along a and y in the plane of a and b): C₁₁ = 86.3, C₁₂ = 12.6, C₁₃ = 25.7, C₃₃ = 60.9, C₄₄ = 15.4, C₆₆ = 20.9.", "A polycrystal, by Hill's mean: bulk modulus 40.0 GPa, shear modulus 20.6 GPa, Young's modulus 52.7 GPa, Poisson's ratio 0.28."]}, "run_times": {"this_calculation": ["r²SCANh relaxation in a fixed cell for the elastic constants, 5 runs (5 atoms, 75 k-points, spin-polarised): from 19 s (1 step) to 57 s (4 steps) on 16 vCPUs, summing to 3.4 min."]}}